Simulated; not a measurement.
{"formula": "GaS", "space_group": "P-6m2", "property": "self-trapping of a carrier as a small polaron", "of": {"carrier": "hole"}, "method": {"name": "r²SCAN+rVV10 supercell at one k-point, searched from several distortions in PBEsol, with the carrier's self-interaction avoided by taking its energy from an orbital of the distorted, neutral cell and its forces from a run with a twentieth of it, and corrected for the cell's size", "program": "VASP 6.6.1, with our DFT code for the permittivities, and pydefect 0.10.1 for the correction", "known_error": "In 34 cases in oxides and halides, of which only three were free holes, it agreed with measurement on whether a carrier traps itself."}, "notes": ["The remaining notes are on the crystal's structure and ground state.", "The gap in r²SCAN+rVV10 is typically 20 to 30% too narrow, by our tests."], "values": {"trapping_energy_eV": 0.0}, "structure": {"cell": {"a": 3.58, "c": 15.522}, "sites": [["Ga", "2g", 0, 0, 0.0785], ["Ga", "2h", "1/3", "2/3", 0.4215], ["S", "2g", 0, 0, 0.3525], ["S", "2i", "2/3", "1/3", 0.1475]], "relaxed_in": "r²SCAN+rVV10", "starting_structure": "a calculated one from the Alexandria database"}, "ground_state": {"method": "r²SCAN+rVV10", "program": "our DFT code", "energy_above_hull_meV_per_atom": 0, "magnetic_order": "none"}, "notes_on_the_results": {"notes": ["The supercell has 56 atoms, and its images lie 9.5 Å apart. In that cell, at one mean-value k-point, away from Γ, VASP relaxed six starting distortions with PBEsol, and then with r²SCAN+rVV10 the lowest that stayed localised and the likeliest that didn't. In r²SCAN+rVV10, at that k-point, the undistorted cell's highest filled orbital is 68% on S and 32% on Ga, counting only what lies within spheres about the atoms.", "No self-trapped hole was found. Held on and around one Ga (one with 1 Ga and 3 S neighbours), it costs 0.48 eV more than a free hole at the valence-band top, and is on the verge of spreading out. So the trapping energy is given as 0. A large polaron, wider than the cell, isn't ruled out.", "A starting distortion around a single atom was calculated for S and Ga. A lower state may have been missed, since the starting structures covered one of the two sites of Ga."]}, "run_times": {"this_property": ["Our DFT code, r²SCAN single point, 2 runs (8 atoms): 7 s (98 k-points) and 10 s (363 k-points) on 4 vCPUs (AMD EPYC).", "Our DFT code, r²SCAN single point with band energies, 2 runs (8 atoms, 98 k-points): 8 s (bands at 12 k-points) and 11 s (bands at 53 k-points) on 4 vCPUs (AMD EPYC).", "Our DFT code, r²SCAN DFPT Γ-point phonons, permittivity and Born charges with their ground state (8 atoms, 128 k-points, further k-points of its own for the field's response): 27 s on 16 vCPUs (AMD EPYC).", "pydefect, finite-size charge corrections, 3 runs: 3 to 4 s each on 4 vCPUs (Intel Xeon), summing to 10 s."]}}